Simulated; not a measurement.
{"material": "amorphous SiO₂/largely crystalline HfO₂ with an oxide layer of 50% Be and 50% Ti", "family": "dipole layers between amorphous silica and largely crystalline hafnia", "design": {"dopant": "Ti", "codopant": "Be", "share": 50}, "added_cations_1e14_per_cm2": {"Be": 3.63, "Ti": 3.63}, "method": "Learned potentials made this structure. NEP89 quenched the two films, and PET-MAD relaxed them, and then, with every mass set to 25 u, melted the middle of the stack at 5000 K, held it at 3200 K for 4.5 ps, cooled it to 1400 K in 9 ps and then to 100 K, and relaxed it. r²SCAN at 500 eV (PAW, Γ point, dipole correction) then relaxed it for up to 12 steps, towards 0.12 eV/Å. Atoms tagged 0 stayed where the potentials put them, and those tagged 2 moved as one body. The undoped stacks' and crystalline oxides' values were calculated beforehand in the DFT code, with the same PAW files. A threshold shift is the vacuum step of a blank, which is the same stack with a layer of HfO₂, less this stack's.", "check_against_measurements": "This method missed its check: for six elements, differences between mean shifts were 0.32 V off, where 0.25 was allowed and predicting no change gives 0.44. That supports a large change's direction, and not its size. The other quantities are unchecked. No measured shift was compared for Be. Measured with Ti alone, in other stacks: about +0.25 V for 1 nm of its oxide (Maeng et al., Applied Physics Letters 96, 082905, 2010).", "limits": "There is no silicon channel, gate metal or fixed charge, and the layer was put at the interface by hand. The potentials have no explicit long-range electrostatics. PET-MAD's energies favour large dipoles more than r²SCAN's do, so it probably exaggerates differences between layers. The slab's free faces can set its gap. The melt's height is fixed by an assumed volume for each oxide, which the added thickness mostly repeats.", "note": "This is one small glass. Its step scatters from glass to glass by 0.6 to 1.2 V, depending on the layer, so only the mean of many is a prediction. A state's shares are as the DFT code divides it among the atoms, and another division would give other shares.", "zero_of_the_shifts": "The blank only adds HfO₂ to HfO₂, which should shift nothing, yet its vacuum step lies 0.26 ± 0.05 V from that of the stack with no layer, for an unknown cause. So the zero of these shifts is unsure by about that much, and those from the blank were mostly more negative than the measured ones.", "threshold_shift_of_all_cells_V": {"mean": 0.081, "standard_error": 0.068, "cells": 128, "mean_from_the_stack_with_no_layer": 0.345}, "r2SCAN": {"vacuum_step_hafnia_less_silica_eV": -2.254, "slab_gap_eV": 2.844, "highest_filled_state_shares": {"O": 0.94, "Si": 0.03, "Hf": 0.0, "Ti": 0.0, "Be": 0.03}, "lowest_empty_state_shares": {"O": 0.21, "Si": 0.0, "Hf": 0.03, "Ti": 0.75, "Be": 0.0}, "threshold_shift_V": 1.338, "largest_force_left_eV_per_angstrom": 0.1, "dopants": {"Be": {"effective_coordination_number": 3.06, "oxygen_bond_angstrom": 1.582, "share_of_its_oxygens_on_Si": 0.8, "share_of_its_oxygens_on_Hf": 0.2}, "Ti": {"effective_coordination_number": 4.19, "oxygen_bond_angstrom": 1.877, "share_of_its_oxygens_on_Si": 0.21, "share_of_its_oxygens_on_Hf": 0.89}}, "Si_O_Si_bridges": 39, "oxygens_on_one_Si": 18, "O_O_bonds": 0}, "structure_from_the_learned_potentials": {"cell_angstrom": [10.5, 10.5, 29.0], "elements": "O O O O O O O O O O Si O O Si O Si O Si Si Si O O Si O Si Si O O O O O O O O O Si Si Si Si O O O O Si Si Si Si O O O O O O Si O Si Si Si O Si Si O O O Si O O O O O O O O O Hf O O Hf O O O O Hf Hf O Hf Hf O O O O O O O Hf Hf Hf O O O Hf O O O O Hf O O O O O Hf Hf O O O O Hf O O O Hf Hf O O Hf Hf O O O Hf O Hf O O Hf Hf O Hf O Hf O O O O Ti Be O Ti O O Ti O O O O Be Be O Be O O Ti O", "tags": "11111101011001100110110011000111111010000000110010101101010001010100000021221212222211112112111112211221111222121222221121212211222221111121221111111111111111111111", "positions_angstrom": [[0.856, 6.878, 12.866], [5.799, 8.717, 13.29], [2.387, 8.931, 13.789], [1.308, 0.389, 10.315], [2.085, 4.681, 12.159], [9.796, 4.647, 12.458], [4.453, 9.65, 7.117], [8.727, 6.746, 11.455], [8.537, 1.467, 6.668], [10.196, 9.166, 11.595], [3.538, 5.343, 12.104], [7.376, 3.233, 5.355], [0.946, 4.693, 7.357], [5.952, 4.559, 13.878], [5.694, 10.465, 10.91], [6.876, 3.673, 9.279], [5.668, 2.308, 6.88], [1.344, 3.212, 14.87], [0.428, 1.683, 9.851], [7.638, 4.477, 6.396], [7.548, 4.68, 10.367], [6.952, 2.109, 9.798], [7.037, 1.801, 6.14], [3.736, 7.984, 9.176], [9.832, 3.001, 12.554], [2.156, 7.806, 12.666], [4.227, 7.091, 6.769], [0.634, 2.072, 6.948], [2.06, 8.692, 7.25], [7.746, 9.171, 11.685], [4.74, 4.451, 12.802], [4.01, 5.72, 10.593], [0.37, 2.637, 13.737], [10.177, 2.335, 11.133], [9.992, 6.829, 16.402], [10.15, 5.696, 7.381], [7.784, 2.06, 14.549], [1.544, 3.213, 7.686], [5.978, 0.838, 9.527], [6.539, 0.26, 5.763], [0.088, 8.867, 9.083], [5.784, 6.479, 8.746], [7.687, 3.846, 7.894], [4.573, 2.698, 8.006], [6.157, 9.111, 11.697], [4.76, 6.961, 9.897], [0.469, 8.68, 7.501], [9.09, 5.178, 6.256], [1.062, 4.834, 15.131], [5.279, 3.87, 8.921], [9.091, 8.196, 13.748], [10.352, 9.984, 6.725], [3.505, 6.818, 12.873], [8.996, 8.248, 12.123], [9.738, 0.863, 8.855], [0.92, 5.976, 16.26], [5.798, 6.813, 7.138], [0.836, 9.326, 10.482], [4.536, 1.378, 8.962], [9.944, 0.983, 7.255], [3.575, 8.362, 7.587], [6.319, 3.024, 14.411], [6.461, 5.6, 6.309], [7.094, 8.171, 15.54], [6.073, 9.755, 6.98], [1.033, 0.735, 18.094], [9.519, 5.755, 8.874], [6.605, 8.215, 6.828], [3.15, 3.108, 7.345], [6.627, 10.364, 8.396], [1.504, 2.949, 9.274], [10.481, 7.232, 6.984], [4.578, 1.409, 21.827], [4.39, 7.655, 19.308], [1.076, 8.13, 23.217], [1.074, 9.384, 21.634], [0.831, 7.679, 18.946], [6.325, 5.546, 22.117], [3.187, 0.634, 15.98], [1.078, 6.659, 21.829], [6.324, 4.171, 23.587], [8.072, 9.386, 21.634], [9.826, 5.547, 22.117], [4.578, 2.879, 23.219], [2.822, 2.832, 14.32], [1.052, 4.174, 19.53], [9.73, 1.599, 17.38], [9.802, 10.406, 19.94], [8.075, 6.662, 21.827], [8.358, 5.157, 18.03], [2.801, 9.058, 17.913], [1.079, 4.133, 21.637], [8.473, 7.873, 18.817], [8.96, 10.136, 17.231], [2.792, 6.992, 18.348], [1.106, 9.626, 19.39], [2.686, 1.847, 17.579], [2.828, 1.731, 23.644], [2.825, 4.172, 23.595], [2.746, 3.141, 19.16], [7.916, 3.859, 19.415], [9.821, 1.732, 23.644], [2.828, 6.982, 23.645], [4.311, 1.005, 18.47], [0.525, 9.435, 15.738], [6.062, 10.072, 15.524], [7.975, 1.636, 18.583], [6.325, 9.422, 23.592], [8.076, 1.414, 21.818], [4.576, 6.661, 21.825], [2.738, 5.553, 19.969], [9.823, 0.296, 22.118], [4.59, 4.488, 19.464], [6.324, 6.98, 23.644], [9.826, 6.982, 23.643], [4.582, 9.385, 21.632], [4.573, 4.134, 21.636], [2.825, 0.296, 22.117], [2.796, 10.394, 20.104], [5.991, 3.115, 18.875], [1.075, 1.409, 21.834], [4.526, 9.582, 19.398], [4.577, 8.13, 23.217], [6.37, 5.246, 20.023], [2.826, 9.423, 23.586], [8.076, 2.88, 23.213], [9.261, 8.643, 15.624], [6.312, 0.057, 19.996], [8.076, 4.138, 21.631], [6.33, 1.729, 23.642], [8.075, 8.131, 23.218], [9.824, 4.174, 23.588], [6.328, 0.294, 22.116], [1.031, 2.537, 16.341], [7.179, 5.474, 13.394], [2.473, 9.196, 15.717], [8.055, 9.811, 19.114], [8.408, 2.476, 13.111], [1.076, 2.882, 23.221], [5.884, 1.484, 16.336], [2.827, 5.544, 22.122], [9.821, 9.424, 23.589], [9.892, 5.438, 20.013], [3.951, 3.227, 16.566], [8.706, 2.424, 15.842], [4.29, 1.96, 14.998], [0.777, 5.418, 12.483], [5.612, 7.79, 10.972], [9.539, 6.502, 18.474], [2.158, 7.039, 16.267], [5.294, 5.406, 15.184], [6.074, 1.349, 18.109], [4.178, 5.485, 17.735], [4.931, 0.567, 14.155], [6.242, 9.862, 17.705], [4.558, 8.435, 15.568], [8.387, 5.489, 12.377], [8.602, 5.793, 10.038], [10.014, 3.025, 18.918], [4.457, 4.704, 16.428], [1.013, 5.332, 17.788], [7.638, 0.425, 14.629], [5.682, 7.432, 14.607], [2.074, 8.489, 11.162]]}, "structure_after_r2SCAN": {"cell_angstrom": [10.5, 10.5, 29.0], "elements": "O O O O O O O O O O Si O O Si O Si O Si Si Si O O Si O Si Si O O O O O O O O O Si Si Si Si O O O O Si Si Si Si O O O O O O Si O Si Si Si O Si Si O O O Si O O O O O O O O O Hf O O Hf O O O O Hf Hf O Hf Hf O O O O O O O Hf Hf Hf O O O Hf O O O O Hf O O O O O Hf Hf O O O O Hf O O O Hf Hf O O Hf Hf O O O Hf O Hf O O Hf Hf O Hf O Hf O O O O Ti Be O Ti O O Ti O O O O Be Be O Be O O Ti O", "tags": "11111101011001100110110011000111111010000000110010101101010001010100000021221212222211112112111112211221111222121222221121212211222221111121221111111111111111111111", "positions_angstrom": [[0.602, 6.909, 12.724], [5.599, 8.857, 13.216], [2.134, 8.979, 13.565], [1.251, 0.431, 10.376], [1.773, 4.733, 11.91], [9.511, 4.692, 12.266], [4.453, 9.65, 7.117], [8.554, 6.804, 11.275], [8.537, 1.467, 6.668], [10.077, 9.215, 11.55], [3.252, 5.32, 11.93], [7.376, 3.233, 5.355], [0.946, 4.693, 7.357], [5.652, 4.595, 13.634], [5.562, 10.469, 10.861], [6.876, 3.673, 9.279], [5.668, 2.308, 6.88], [0.954, 3.317, 14.618], [0.402, 1.707, 9.822], [7.638, 4.477, 6.396], [7.51, 4.724, 10.379], [6.954, 2.115, 9.811], [7.037, 1.801, 6.14], [3.736, 7.984, 9.176], [9.53, 3.059, 12.334], [1.937, 7.78, 12.523], [4.227, 7.091, 6.769], [0.634, 2.072, 6.948], [2.06, 8.692, 7.25], [7.603, 9.204, 11.52], [4.383, 4.367, 12.66], [3.879, 5.694, 10.482], [-0.024, 2.637, 13.563], [10.009, 2.403, 10.966], [9.586, 6.926, 16.084], [10.15, 5.696, 7.381], [7.458, 2.135, 14.248], [1.544, 3.213, 7.686], [5.978, 0.838, 9.527], [6.539, 0.26, 5.763], [0.088, 8.867, 9.083], [5.784, 6.479, 8.746], [7.687, 3.846, 7.894], [4.573, 2.698, 8.006], [6.02, 9.117, 11.627], [4.712, 6.926, 9.873], [0.469, 8.68, 7.501], [9.09, 5.178, 6.256], [0.671, 4.94, 14.805], [5.279, 3.87, 8.921], [8.802, 8.218, 13.582], [10.352, 9.984, 6.725], [3.255, 6.769, 12.765], [8.843, 8.276, 11.965], [9.738, 0.863, 8.855], [0.514, 6.094, 15.914], [5.798, 6.813, 7.138], [0.754, 9.373, 10.467], [4.536, 1.378, 8.962], [9.944, 0.983, 7.255], [3.575, 8.362, 7.587], [6.019, 3.074, 14.167], [6.461, 5.6, 6.309], [6.745, 8.203, 15.385], [6.073, 9.755, 6.98], [0.622, 0.867, 17.769], [9.519, 5.755, 8.874], [6.605, 8.215, 6.828], [3.15, 3.108, 7.345], [6.627, 10.364, 8.396], [1.504, 2.949, 9.274], [10.481, 7.232, 6.984], [4.095, 1.578, 21.453], [3.963, 7.779, 18.961], [0.593, 8.299, 22.843], [0.59, 9.553, 21.26], [0.4, 7.819, 18.58], [5.842, 5.715, 21.743], [2.797, 0.76, 15.664], [0.595, 6.828, 21.455], [5.841, 4.34, 23.213], [7.589, 9.555, 21.26], [9.342, 5.716, 21.743], [4.095, 3.048, 22.845], [2.42, 2.938, 14.057], [0.6, 4.313, 19.169], [9.322, 1.732, 17.104], [9.339, 10.577, 19.582], [7.592, 6.831, 21.453], [7.9, 5.274, 17.656], [2.391, 9.193, 17.596], [0.596, 4.302, 21.263], [8.067, 8.015, 18.413], [8.558, 10.291, 16.941], [2.365, 7.124, 18.004], [0.635, 9.758, 19.041], [2.284, 1.975, 17.255], [2.344, 1.9, 23.27], [2.342, 4.341, 23.221], [2.3, 3.283, 18.83], [7.444, 3.998, 19.052], [9.338, 1.901, 23.27], [2.344, 7.152, 23.271], [3.883, 1.127, 18.148], [0.152, 9.553, 15.478], [5.67, 10.162, 15.161], [7.52, 1.79, 18.246], [5.842, 9.592, 23.218], [7.593, 1.583, 21.444], [4.093, 6.83, 21.451], [2.274, 5.706, 19.61], [9.34, 0.465, 21.744], [4.131, 4.617, 19.096], [5.841, 7.149, 23.27], [9.342, 7.151, 23.269], [4.099, 9.554, 21.258], [4.09, 4.303, 21.262], [2.342, 0.466, 21.743], [2.322, 10.536, 19.742], [5.532, 3.257, 18.515], [0.592, 1.578, 21.46], [4.06, 9.712, 19.048], [4.094, 8.299, 22.843], [5.904, 5.391, 19.653], [2.343, 9.592, 23.212], [7.593, 3.049, 22.839], [8.88, 8.767, 15.41], [5.85, 0.212, 19.637], [7.593, 4.307, 21.257], [5.847, 1.898, 23.268], [7.592, 8.3, 22.844], [9.341, 4.343, 23.214], [5.845, 0.463, 21.742], [0.639, 2.706, 16.106], [6.844, 5.495, 13.088], [2.086, 9.336, 15.452], [7.592, 9.934, 18.769], [8.07, 2.531, 12.801], [0.593, 3.051, 22.847], [5.436, 1.545, 15.996], [2.344, 5.713, 21.748], [9.338, 9.592, 23.215], [9.433, 5.595, 19.646], [3.573, 3.34, 16.255], [8.345, 2.53, 15.543], [3.912, 2.064, 14.654], [0.466, 5.463, 12.28], [5.505, 7.721, 11.016], [9.099, 6.61, 18.087], [1.741, 7.161, 15.939], [5.011, 5.463, 14.942], [5.642, 1.474, 17.769], [3.736, 5.62, 17.376], [4.516, 0.659, 13.807], [5.84, 9.985, 17.369], [4.197, 8.482, 15.35], [8.004, 5.425, 11.994], [8.552, 5.876, 9.952], [9.552, 3.166, 18.622], [4.079, 4.798, 16.115], [0.579, 5.451, 17.441], [7.284, 0.504, 14.348], [5.362, 7.458, 14.483], [1.957, 8.442, 11.032]]}, "run_times": ["melt and quench of 2 cells with the learned potential PET-MAD, 64 runs (164 atoms): 2,217 to 6,527 s each on 4 vCPUs (AMD EPYC, Intel Xeon).", "r²SCAN relaxation, 128 runs (164 atoms): 104 to 839 s each on 16 vCPUs (AMD EPYC, Intel Xeon).", "HSE06 single point, 4 runs (164 atoms): 380 to 562 s each on 16 vCPUs (AMD EPYC)."]}